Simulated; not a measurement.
{"formula": "YMnO3", "space_group": "P6_3cm", "property": "infrared spectrum", "method": {"name": "r²SCAN+U (U = 1.7 eV on Mn), from the harmonic vibrations at Γ and the Born charges, with those charges from Berry phases, and with the electronic permittivity in HSE06", "program": "dft", "known_error": "In our tests of r²SCAN on 200 measured infrared and Raman lines of 41 crystals, half of the frequencies were within 1.6% and nine in ten within 7%, soft ones worst, but no intensity was compared with a measurement; none of those tests was on a magnet."}, "notes": ["In our tests HSE06's electronic permittivity was 5% below the measured one in MnO, and 7 to 25% below PBEsol+U's in four oxides.", "By symmetry, the optical modes are 15E2, seen in Raman spectra alone; 9A1 + 14E1, seen in both Raman and infrared spectra; and 5A2 + 5B1 + 10B2, seen in neither.", "Only a few kinds of bond are examined in naming a mode's motion, so it may also stretch others.", "The magnetic order has less symmetry than the atoms, and the modes are averaged over its domains, so any splitting that it causes is left out.", "The lines are at their harmonic, transverse frequencies. Stability away from Γ wasn't calculated. Intensities are areas, averaged over directions and for a mole of the formula as it's written. A relative one has the largest as 100, and is null where symmetry forbids the line. Brackets give the direction of the field that is absorbed. Only the main shares of the kinetic energy are given.", "The remaining notes are on the crystal's structure and ground state.", "In our tests on oxides, the gap in r²SCAN with a U missed measured ones by 0.5 eV on average, and was about as often too wide as too narrow.", "r²SCAN+U can choose the wrong magnetic order, or give one to a crystal that really has none."], "caution": "The crystal's structure or ground state is in some doubt; see the notes after the results.", "structure": {"cell": {"a": 6.138, "c": 11.446}, "sites": [["Y", "2a", 0, 0, 0], ["Y", "4b", "1/3", "2/3", 0.044], ["Mn", "6c", 0.3338, 0, 0.2753], ["O", "2a", 0, 0, 0.2986], ["O", "4b", "1/3", "2/3", 0.2561], ["O", "6c", 0.3066, 0, 0.1122], ["O", "6c", 0.3596, 0, 0.4383]], "relaxed_in": "r²SCAN+U (U = 1.7 eV on Mn)", "starting_structure": "a measured one from the Crystallography Open Database"}, "values": {"infrared_active_lines": 23, "strongest_line_cm-1": 245, "its_intensity_km_per_mol": 1299, "total_intensity_km_per_mol": 4762, "highest_polar_longitudinal_frequency_cm-1": 774, "lines": [{"frequency_cm-1": 95, "symmetry": "A2", "relative_intensity": null, "raman_active": false, "kinetic_energy": "Y 75%, Mn 17%"}, {"frequency_cm-1": 102, "symmetry": "E2", "relative_intensity": null, "raman_active": true, "kinetic_energy": "Y 82%, O 16%"}, {"frequency_cm-1": 119, "symmetry": "B2", "relative_intensity": null, "raman_active": false, "kinetic_energy": "Y 73%, Mn 20%"}, {"frequency_cm-1": 126, "symmetry": "B1", "relative_intensity": null, "raman_active": false, "kinetic_energy": "Y 90%"}, {"frequency_cm-1": 141, "symmetry": "E2", "relative_intensity": null, "raman_active": true, "kinetic_energy": "Mn 89%"}, {"frequency_cm-1": 152, "symmetry": "E1 (⊥ c)", "relative_intensity": 0, "raman_active": true, "kinetic_energy": "Mn 87%"}, {"frequency_cm-1": 153, "symmetry": "E2", "relative_intensity": null, "raman_active": true, "kinetic_energy": "Mn 87%"}, {"frequency_cm-1": 164, "symmetry": "A1 (∥ c)", "relative_intensity": 1, "raman_active": true, "kinetic_energy": "Y 95%"}, {"frequency_cm-1": 166, "symmetry": "E1 (⊥ c)", "relative_intensity": 2, "raman_active": true, "kinetic_energy": "Mn 64%, Y 36%"}, {"frequency_cm-1": 204, "symmetry": "B2", "relative_intensity": null, "raman_active": false, "kinetic_energy": "Y 39%, Mn 34%, O 27%"}, {"frequency_cm-1": 206, "symmetry": "E1 (⊥ c)", "relative_intensity": 20, "raman_active": true, "kinetic_energy": "Y 55%, Mn 26%, O 18%"}, {"frequency_cm-1": 209, "symmetry": "E2", "relative_intensity": null, "raman_active": true, "kinetic_energy": "Y 77%, Mn 17%"}, {"frequency_cm-1": 217, "symmetry": "B2", "relative_intensity": null, "raman_active": false, "kinetic_energy": "Y 50%, Mn 29%, O 20%"}, {"frequency_cm-1": 223, "symmetry": "E2", "relative_intensity": null, "raman_active": true, "kinetic_energy": "O 70%, Mn 20%", "motion": "stretches Mn–O"}, {"frequency_cm-1": 236, "symmetry": "A1 (∥ c)", "relative_intensity": 9, "raman_active": true, "kinetic_energy": "Mn 68%, O 17%"}, {"frequency_cm-1": 240, "symmetry": "E1 (⊥ c)", "relative_intensity": 2, "raman_active": true, "kinetic_energy": "Y 92%"}, {"frequency_cm-1": 244, "symmetry": "E2", "relative_intensity": null, "raman_active": true, "kinetic_energy": "Y 81%"}, {"frequency_cm-1": 245, "symmetry": "E1 (⊥ c)", "relative_intensity": 100, "raman_active": true, "kinetic_energy": "O 64%, Y 32%", "motion": "stretches Mn–O"}, {"frequency_cm-1": 252, "symmetry": "B1", "relative_intensity": null, "raman_active": false, "kinetic_energy": "Mn 86%"}, {"frequency_cm-1": 253, "symmetry": "A2", "relative_intensity": null, "raman_active": false, "kinetic_energy": "Mn 63%, Y 19%, O 18%"}, {"frequency_cm-1": 259, "symmetry": "B1", "relative_intensity": null, "raman_active": false, "kinetic_energy": "O 84%"}, {"frequency_cm-1": 262, "symmetry": "B2", "relative_intensity": null, "raman_active": false, "kinetic_energy": "Mn 56%, O 23%, Y 21%"}, {"frequency_cm-1": 263, "symmetry": "A1 (∥ c)", "relative_intensity": 7, "raman_active": true, "kinetic_energy": "O 58%, Mn 26%, Y 16%"}, {"frequency_cm-1": 295, "symmetry": "E1 (⊥ c)", "relative_intensity": 14, "raman_active": true, "kinetic_energy": "Mn 42%, O 42%, Y 15%"}, {"frequency_cm-1": 300, "symmetry": "A2", "relative_intensity": null, "raman_active": false, "kinetic_energy": "O 94%"}, {"frequency_cm-1": 304, "symmetry": "E2", "relative_intensity": null, "raman_active": true, "kinetic_energy": "O 42%, Mn 38%, Y 20%"}, {"frequency_cm-1": 308, "symmetry": "A1 (∥ c)", "relative_intensity": 12, "raman_active": true, "kinetic_energy": "O 62%, Y 22%, Mn 16%"}, {"frequency_cm-1": 338, "symmetry": "B2", "relative_intensity": null, "raman_active": false, "kinetic_energy": "O 85%"}, {"frequency_cm-1": 347, "symmetry": "E2", "relative_intensity": null, "raman_active": true, "kinetic_energy": "O 84%"}, {"frequency_cm-1": 358, "symmetry": "E1 (⊥ c)", "relative_intensity": 13, "raman_active": true, "kinetic_energy": "O 90%", "motion": "stretches Mn–O"}, {"frequency_cm-1": 358, "symmetry": "E2", "relative_intensity": null, "raman_active": true, "kinetic_energy": "O 91%", "motion": "stretches Mn–O"}, {"frequency_cm-1": 366, "symmetry": "E1 (⊥ c)", "relative_intensity": 44, "raman_active": true, "kinetic_energy": "O 90%"}, {"frequency_cm-1": 394, "symmetry": "E2", "relative_intensity": null, "raman_active": true, "kinetic_energy": "O 91%"}, {"frequency_cm-1": 396, "symmetry": "A2", "relative_intensity": null, "raman_active": false, "kinetic_energy": "O 81%, Mn 19%"}, {"frequency_cm-1": 398, "symmetry": "B2", "relative_intensity": null, "raman_active": false, "kinetic_energy": "O 82%, Mn 18%"}, {"frequency_cm-1": 400, "symmetry": "E1 (⊥ c)", "relative_intensity": 1, "raman_active": true, "kinetic_energy": "O 92%"}, {"frequency_cm-1": 412, "symmetry": "E1 (⊥ c)", "relative_intensity": 14, "raman_active": true, "kinetic_energy": "O 94%"}, {"frequency_cm-1": 426, "symmetry": "B1", "relative_intensity": null, "raman_active": false, "kinetic_energy": "O 98%"}, {"frequency_cm-1": 429, "symmetry": "A1 (∥ c)", "relative_intensity": 1, "raman_active": true, "kinetic_energy": "O 87%"}, {"frequency_cm-1": 433, "symmetry": "E2", "relative_intensity": null, "raman_active": true, "kinetic_energy": "O 99%", "motion": "stretches Mn–O"}, {"frequency_cm-1": 436, "symmetry": "E2", "relative_intensity": null, "raman_active": true, "kinetic_energy": "O 98%"}, {"frequency_cm-1": 440, "symmetry": "E1 (⊥ c)", "relative_intensity": 0, "raman_active": true, "kinetic_energy": "O 99%", "motion": "stretches Mn–O"}, {"frequency_cm-1": 452, "symmetry": "B2", "relative_intensity": null, "raman_active": false, "kinetic_energy": "O 87%"}, {"frequency_cm-1": 463, "symmetry": "A1 (∥ c)", "relative_intensity": 0, "raman_active": true, "kinetic_energy": "O 98%"}, {"frequency_cm-1": 477, "symmetry": "E1 (⊥ c)", "relative_intensity": 0, "raman_active": true, "kinetic_energy": "O 99%"}, {"frequency_cm-1": 477, "symmetry": "E2", "relative_intensity": null, "raman_active": true, "kinetic_energy": "O 98%"}, {"frequency_cm-1": 484, "symmetry": "A1 (∥ c)", "relative_intensity": 52, "raman_active": true, "kinetic_energy": "O 65%, Mn 35%"}, {"frequency_cm-1": 514, "symmetry": "B1", "relative_intensity": null, "raman_active": false, "kinetic_energy": "O 96%"}, {"frequency_cm-1": 523, "symmetry": "A2", "relative_intensity": null, "raman_active": false, "kinetic_energy": "O 100%"}, {"frequency_cm-1": 531, "symmetry": "B2", "relative_intensity": null, "raman_active": false, "kinetic_energy": "O 99%"}, {"frequency_cm-1": 561, "symmetry": "A1 (∥ c)", "relative_intensity": 70, "raman_active": true, "kinetic_energy": "O 84%, Mn 16%", "motion": "stretches Mn–O"}, {"frequency_cm-1": 592, "symmetry": "E1 (⊥ c)", "relative_intensity": 1, "raman_active": true, "kinetic_energy": "O 74%, Mn 26%", "motion": "stretches Mn–O"}, {"frequency_cm-1": 592, "symmetry": "E2", "relative_intensity": null, "raman_active": true, "kinetic_energy": "O 74%, Mn 25%", "motion": "stretches Mn–O"}, {"frequency_cm-1": 627, "symmetry": "E2", "relative_intensity": null, "raman_active": true, "kinetic_energy": "O 100%", "motion": "stretches Mn–O"}, {"frequency_cm-1": 627, "symmetry": "E1 (⊥ c)", "relative_intensity": 0, "raman_active": true, "kinetic_energy": "O 100%", "motion": "stretches Mn–O"}, {"frequency_cm-1": 680, "symmetry": "A1 (∥ c)", "relative_intensity": 0, "raman_active": true, "kinetic_energy": "O 100%", "motion": "stretches Mn–O"}, {"frequency_cm-1": 687, "symmetry": "B2", "relative_intensity": null, "raman_active": false, "kinetic_energy": "O 94%", "motion": "stretches Mn–O"}, {"frequency_cm-1": 755, "symmetry": "B2", "relative_intensity": null, "raman_active": false, "kinetic_energy": "O 75%, Mn 24%", "motion": "stretches Mn–O"}]}, "ground_state": {"method": "r²SCAN+U", "program": "dft", "energy_above_hull_meV_per_atom": 0, "magnetic_order": "ferrimagnetic", "kind_of_order_is_decided_in_this_method": false}, "notes_on_the_results": {"notes": ["The Born charges, as means over directions and each element's atoms, are 3.84 for Y, 3.54 for Mn and −2.46 for O. A line's dipole needn't follow from the mean Born charges, since their principal values run from −3.44 to −1.43 for O.", "The remaining notes are on the crystal's structure and ground state.", "The magnetic order is undecided, since the lowest states are too close to rank with confidence.", "The gap depends on the order: in r²SCAN+U and on the same k-points, another state, with opposed spins and no net moment, has a gap that is 0.06 eV wider."]}, "run_times": {"this_property": ["r²SCAN+U finite-difference Γ-point phonons with their ground state (30 atoms, 75 k-points, spin-polarised): 18 min on 16 vCPUs (AMD EPYC).", "r²SCAN+U single point with Berry-phase polarisation, 51 runs (30 atoms, 144 k-points, spin-polarised): 30 s to 1.7 min each on 16 vCPUs (AMD EPYC), summing to 62 min.", "HSE06 single point (30 atoms, 24 k-points, spin-polarised): 7.9 min on 16 vCPUs (AMD EPYC).", "HSE06 DFPT permittivity and Born charges with their ground state (30 atoms, 24 k-points, further k-points of its own for the field's response, spin-polarised): 13 min on 32 vCPUs (AMD EPYC).", "Together these used 30 vCPU-hours."]}}